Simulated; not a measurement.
{"material": "amorphous SiO₂/largely crystalline HfO₂ with an oxide layer of 50% Ga and 50% Yb", "family": "dipole layers between amorphous silica and largely crystalline hafnia", "design": {"dopant": "Ga", "codopant": "Yb", "share": 50}, "added_cations_1e14_per_cm2": {"Ga": 3.63, "Yb": 3.63}, "method": "Learned potentials made this structure. NEP89 quenched the two films, and PET-MAD relaxed them, and then, with every mass set to 25 u, melted the middle of the stack at 5000 K, held it at 3200 K for 4.5 ps, cooled it to 1400 K in 9 ps and then to 100 K, and relaxed it. r²SCAN in VASP at 420 eV (PAW, Γ point, dipole correction) then relaxed it for up to 12 steps, towards 0.12 eV/Å. Atoms tagged 0 stayed where the potentials put them, and those tagged 2 moved as one body. A threshold shift is the vacuum step of a blank, which is the same stack with a layer of HfO₂, less this stack's. The learned potential is poor for open 4f shells, so it melted Lu in place of Yb, and only the DFT relaxation tells the two apart. There Yb is trivalent, with its 4f electrons held in the core, so their levels are left out of the gap. Our DFT code has no PAW file of Eu, Gd or Yb with 4f in the core, so VASP calculated these cells. The undoped ones are our DFT code's.", "check_against_measurements": "This method missed its check: for six elements, differences between mean shifts were 0.32 V off, where 0.25 was allowed and predicting no change gives 0.44. That supports a large change's direction, and not its size. The other quantities are unchecked. No measured shift was compared for Ga. No measured shift was compared for Yb.", "limits": "There is no silicon channel, gate metal or fixed charge, and the layer was put at the interface by hand. The potentials have no explicit long-range electrostatics. PET-MAD's energies favour large dipoles more than r²SCAN's do, so it probably exaggerates differences between layers. The slab's free faces can set its gap. The melt's height is fixed by an assumed volume for each oxide, which the added thickness mostly repeats.", "note": "This is one small glass. Its step scatters from glass to glass by 0.6 to 1.2 V, depending on the layer, so only the mean of many is a prediction. A state's shares are of its weight inside VASP's PAW spheres, and another division would give other shares.", "zero_of_the_shifts": "The blank only adds HfO₂ to HfO₂, which should shift nothing, yet its vacuum step lies 0.26 ± 0.05 V from that of the stack with no layer, for an unknown cause. So the zero of these shifts is unsure by about that much, and those from the blank were mostly more negative than the measured ones.", "threshold_shift_of_all_cells_V": {"mean": 0.029, "standard_error": 0.077, "cells": 128, "mean_from_the_stack_with_no_layer": 0.294}, "r2SCAN": {"vacuum_step_hafnia_less_silica_eV": -1.853, "slab_gap_eV": 3.869, "highest_filled_state_shares": {"Si": 0.01, "O": 0.95, "Hf": 0.0, "Yb": 0.04, "Ga": 0.0}, "lowest_empty_state_shares": {"Si": 0.0, "O": 0.15, "Hf": 0.84, "Yb": 0.0, "Ga": 0.01}, "threshold_shift_V": 0.38, "largest_force_left_eV_per_angstrom": 0.393, "dopants": {"Ga": {"effective_coordination_number": 3.9, "oxygen_bond_angstrom": 1.849, "share_of_its_oxygens_on_Si": 0.46, "share_of_its_oxygens_on_Hf": 0.46}, "Yb": {"effective_coordination_number": 4.87, "oxygen_bond_angstrom": 2.194, "share_of_its_oxygens_on_Si": 0.4, "share_of_its_oxygens_on_Hf": 0.65}}, "Si_O_Si_bridges": 42, "oxygens_on_one_Si": 12, "O_O_bonds": 0}, "structure_from_the_learned_potentials": {"cell_angstrom": [10.5, 10.5, 29.0], "elements": "Si Si O O O O O Si O O Si O O O Si O O O Si O O Si Si O O O O Si O O O O Si O Si O Si O Si O O O O O Si O Si Si Si O O Si Si O O O O O O Si O O O O O Si O Si Si O Si O O O O Hf O Hf Hf Hf O O O O O O Hf Hf Hf O O O Hf Hf Hf O O O O O Hf O O O O Hf Hf O O Hf O Hf O O O Hf Hf O O O Hf Hf O O Hf O Hf Hf O Hf O Hf O O O O O O O O O O O O Yb O O O O O O Yb Ga O Yb O O Ga Ga O Ga O O Yb", "tags": "00011101010000001100100100011011000111101101111110000000010110110001011022212212211211211212211211212222111122221212121212111122212211111111222211111111111111111111", "positions_angstrom": [[7.484, 8.54, 6.287], [7.099, 0.85, 6.275], [1.597, 6.34, 5.944], [4.359, 10.157, 11.446], [7.226, 6.179, 13.46], [8.129, 9.937, 11.72], [4.735, 9.194, 8.953], [2.665, 7.243, 11.024], [6.748, 2.186, 5.409], [0.039, 0.61, 11.172], [2.865, 2.581, 6.412], [6.34, 3.605, 7.519], [8.898, 7.745, 6.333], [1.711, 3.65, 5.975], [1.023, 4.974, 6.586], [5.766, 0.5, 7.175], [2.675, 7.53, 15.012], [9.753, 5.191, 10.211], [5.43, 6.338, 6.05], [4.28, 2.982, 5.772], [6.296, 1.277, 12.144], [6.027, 9.98, 8.425], [9.657, 0.68, 8.105], [7.876, 4.112, 12.012], [5.428, 6.012, 7.665], [2.886, 7.628, 7.901], [1.308, 4.886, 8.188], [4.808, 5.111, 10.737], [1.568, 6.223, 10.443], [9.919, 5.189, 6.394], [6.461, 0.293, 9.74], [9.992, 5.264, 12.97], [6.574, 5.019, 8.302], [10.076, 2.051, 8.9], [5.82, 3.424, 5.978], [1.878, 2.283, 10.283], [7.19, 0.086, 12.921], [4.164, 6.594, 10.921], [2.622, 5.928, 15.278], [6.456, 7.503, 5.621], [4.523, 1.928, 10.177], [10.203, 3.063, 11.473], [7.07, 8.876, 7.835], [1.046, 5.941, 15.833], [6.733, 4.717, 13.002], [6.192, 5.003, 9.871], [9.453, 4.467, 11.67], [5.381, 0.756, 10.892], [9.506, 9.877, 10.866], [3.097, 2.569, 8.011], [2.08, 8.963, 5.815], [1.762, 10.338, 6.646], [2.645, 7.499, 6.297], [8.332, 1.097, 7.295], [2.472, 10.2, 8.089], [7.482, 9.965, 5.475], [10.321, 6.966, 8.345], [2.492, 8.627, 10.215], [4.007, 6.961, 5.607], [0.493, 5.814, 9.324], [2.408, 7.773, 12.525], [2.395, 1.121, 5.891], [9.346, 10.019, 9.229], [3.629, 4.248, 10.069], [0.201, 0.15, 6.975], [9.241, 6.435, 7.224], [7.943, 5.784, 7.915], [0.295, 2.015, 10.415], [3.154, 8.936, 8.823], [10.262, 8.542, 11.374], [3.264, 2.733, 9.602], [5.884, 4.93, 5.323], [5.73, 4.24, 21.661], [5.732, 7.74, 21.654], [8.258, 0.746, 21.855], [0.375, 7.75, 19.439], [8.255, 7.744, 21.852], [4.474, 0.74, 23.238], [5.934, 0.627, 19.346], [9.723, 4.242, 23.25], [3.004, 7.737, 21.845], [1.969, 7.715, 18.046], [2.891, 4.749, 14.212], [0.483, 0.753, 21.657], [1.643, 5.944, 19.986], [1.712, 9.499, 20.005], [4.475, 4.238, 23.244], [1.968, 0.791, 15.244], [2.864, 9.722, 18.369], [5.764, 2.492, 23.618], [9.598, 2.43, 19.674], [0.479, 4.24, 21.667], [9.724, 7.743, 23.239], [8.448, 6.066, 17.996], [0.145, 4.166, 19.562], [3.324, 2.486, 23.673], [4.662, 9.067, 18.821], [10.113, 7.746, 14.304], [0.515, 9.494, 23.601], [2.41, 9.691, 16.429], [1.892, 9.49, 22.134], [0.482, 7.739, 21.656], [3.008, 0.743, 21.848], [3.325, 9.488, 23.659], [7.165, 7.686, 17.881], [0.184, 0.85, 19.64], [5.867, 4.338, 19.421], [1.327, 9.7, 14.138], [8.574, 5.998, 23.672], [9.727, 0.744, 23.242], [5.734, 0.75, 21.659], [1.888, 2.49, 22.147], [9.653, 6.141, 19.657], [5.763, 9.491, 23.606], [8.653, 2.729, 15.972], [7.14, 5.992, 22.143], [2.752, 2.479, 18.18], [8.255, 4.243, 21.864], [6.099, 9.603, 13.61], [3.325, 5.993, 23.67], [5.966, 7.744, 19.507], [7.142, 9.494, 22.142], [1.662, 2.535, 20.026], [9.498, 4.357, 17.918], [0.914, 8.185, 15.898], [6.55, 2.51, 19.911], [4.472, 7.737, 23.233], [1.887, 5.987, 22.146], [8.576, 9.493, 23.67], [2.959, 5.758, 18.387], [0.514, 5.995, 23.618], [7.14, 2.494, 22.149], [3.448, 1.08, 13.944], [1.412, 0.899, 18.018], [6.959, 9.482, 20.059], [8.665, 5.484, 15.765], [7.086, 5.934, 19.928], [9.892, 7.577, 17.481], [0.463, 2.072, 15.117], [4.002, 0.984, 18.749], [8.576, 2.492, 23.677], [5.763, 5.991, 23.61], [0.516, 2.49, 23.62], [3.004, 4.239, 21.861], [4.026, 9.493, 13.302], [3.617, 5.628, 16.536], [4.023, 3.898, 18.807], [8.201, 0.769, 13.945], [3.132, 2.37, 16.184], [6.772, 4.63, 17.593], [9.856, 10.095, 16.193], [10.493, 4.041, 16.092], [9.298, 1.134, 15.279], [9.744, 9.558, 19.303], [8.408, 9.466, 17.627], [6.288, 3.872, 14.426], [1.508, 4.145, 17.938], [7.397, 4.01, 15.949], [8.955, 6.325, 14.072], [5.27, 4.585, 12.24], [0.693, 8.468, 12.902], [4.598, 6.245, 19.366], [7.001, 0.502, 17.782], [4.134, 3.125, 14.393]]}, "structure_after_r2SCAN": {"cell_angstrom": [10.5, 10.5, 29.0], "elements": "Si Si O O O O O Si O O Si O O O Si O O O Si O O Si Si O O O O Si O O O O Si O Si O Si O Si O O O O O Si O Si Si Si O O Si Si O O O O O O Si O O O O O Si O Si Si O Si O O O O Hf O Hf Hf Hf O O O O O O Hf Hf Hf O O O Hf Hf Hf O O O O O Hf O O O O Hf Hf O O Hf O Hf O O O Hf Hf O O O Hf Hf O O Hf O Hf Hf O Hf O Hf O O O O O O O O O O O O Yb O O O O O O Yb Ga O Yb O O Ga Ga O Ga O O Yb", "tags": "00011101010000001100100100011011000111101101111110000000010110110001011022212212211211211212211211212222111122221212121212111122212211111111222211111111111111111111", "positions_angstrom": [[7.484, 8.54, 6.287], [7.099, 0.85, 6.275], [1.597, 6.34, 5.944], [4.757, 9.918, 11.582], [7.506, 6.426, 13.199], [8.152, 10.025, 11.736], [4.735, 9.194, 8.953], [2.724, 7.216, 11.014], [6.748, 2.186, 5.409], [0.085, 0.592, 11.147], [2.865, 2.581, 6.412], [6.34, 3.605, 7.519], [8.898, 7.745, 6.333], [1.711, 3.65, 5.975], [1.023, 4.974, 6.586], [5.766, 0.5, 7.175], [3.653, 7.636, 14.58], [9.864, 5.24, 10.243], [5.43, 6.338, 6.05], [4.28, 2.982, 5.772], [6.378, 1.413, 12.15], [6.027, 9.98, 8.425], [9.657, 0.68, 8.105], [8.075, 4.214, 11.944], [5.428, 6.012, 7.665], [2.886, 7.628, 7.901], [1.308, 4.886, 8.188], [4.888, 5.112, 10.736], [1.697, 6.211, 10.32], [9.919, 5.189, 6.394], [6.526, 0.305, 9.715], [10.228, 5.246, 13.021], [6.574, 5.019, 8.302], [10.076, 2.051, 8.9], [5.82, 3.424, 5.978], [1.911, 2.257, 10.251], [7.388, 0.31, 12.971], [4.226, 6.575, 10.907], [3.448, 6.042, 14.878], [6.456, 7.503, 5.621], [4.454, 1.706, 10.226], [10.333, 3.064, 11.484], [7.07, 8.876, 7.835], [1.885, 6.209, 15.464], [6.983, 4.931, 12.884], [6.254, 5.018, 9.866], [9.653, 4.492, 11.672], [5.494, 0.677, 10.937], [9.5, 9.898, 10.848], [3.097, 2.569, 8.011], [2.08, 8.963, 5.815], [1.762, 10.338, 6.646], [2.645, 7.499, 6.297], [8.332, 1.097, 7.295], [2.472, 10.2, 8.089], [7.482, 9.965, 5.475], [10.321, 6.966, 8.345], [2.564, 8.651, 10.266], [4.007, 6.961, 5.607], [0.549, 5.842, 9.293], [2.279, 7.537, 12.505], [2.395, 1.121, 5.891], [9.332, 10.023, 9.222], [3.77, 4.126, 10.143], [0.201, 0.15, 6.975], [9.241, 6.435, 7.224], [7.943, 5.784, 7.915], [0.341, 2.001, 10.392], [3.154, 8.936, 8.823], [10.237, 8.552, 11.366], [3.32, 2.651, 9.605], [5.884, 4.93, 5.323], [6.749, 4.494, 21.198], [6.751, 7.994, 21.191], [9.277, 1.001, 21.392], [1.374, 7.988, 19.016], [9.274, 7.999, 21.389], [5.492, 0.994, 22.775], [6.881, 0.889, 18.905], [10.742, 4.496, 22.787], [4.022, 7.991, 21.382], [2.926, 7.914, 17.589], [3.359, 4.755, 13.915], [1.502, 1.007, 21.194], [2.658, 6.259, 19.571], [2.742, 9.741, 19.532], [5.494, 4.492, 22.78], [2.32, 1.029, 15.176], [3.854, 9.944, 17.877], [6.782, 2.746, 23.155], [10.607, 2.709, 19.119], [1.498, 4.494, 21.204], [10.743, 7.997, 22.776], [9.367, 6.282, 17.606], [1.111, 4.463, 19.035], [4.343, 2.74, 23.21], [5.632, 9.285, 18.344], [10.488, 7.99, 14.237], [1.534, 9.749, 23.138], [3.318, 9.814, 15.946], [2.911, 9.745, 21.671], [1.5, 7.993, 21.193], [4.027, 0.997, 21.384], [4.344, 9.742, 23.196], [8.148, 7.94, 17.48], [1.181, 1.118, 19.184], [6.796, 4.59, 19.09], [1.842, 9.75, 13.986], [9.593, 6.252, 23.208], [10.746, 0.998, 22.778], [6.753, 1.004, 21.196], [2.907, 2.744, 21.684], [10.654, 6.363, 19.224], [6.782, 9.745, 23.142], [9.266, 3.189, 15.466], [8.159, 6.247, 21.68], [3.713, 2.74, 17.781], [9.274, 4.498, 21.401], [6.394, 9.93, 13.876], [4.344, 6.247, 23.206], [6.929, 7.991, 19.064], [8.161, 9.749, 21.679], [2.657, 2.691, 19.582], [10.617, 4.738, 17.274], [1.8, 8.25, 15.559], [7.526, 2.745, 19.495], [5.491, 7.992, 22.77], [2.906, 6.242, 21.683], [9.595, 9.748, 23.207], [3.951, 5.983, 17.972], [1.533, 6.249, 23.154], [8.158, 2.748, 21.686], [3.7, 1.148, 13.722], [2.373, 1.094, 17.516], [7.943, 9.745, 19.586], [9.157, 5.865, 15.456], [8.082, 6.205, 19.525], [10.849, 7.899, 17.112], [1.015, 2.404, 14.578], [4.965, 1.206, 18.268], [9.595, 2.747, 23.214], [6.782, 6.246, 23.147], [1.534, 2.744, 23.157], [4.023, 4.493, 21.398], [4.34, 9.553, 13.552], [4.493, 5.769, 16.095], [5.051, 4.104, 18.338], [8.525, 1.041, 13.809], [3.73, 2.551, 15.798], [7.713, 4.896, 17.35], [10.72, 10.744, 15.965], [11.035, 4.464, 15.112], [9.802, 1.525, 14.953], [10.756, 9.827, 18.923], [9.351, 9.739, 17.294], [6.675, 4.105, 14.307], [2.599, 4.457, 17.665], [7.946, 4.363, 15.627], [9.236, 6.721, 13.794], [5.495, 4.676, 12.213], [0.89, 8.728, 12.748], [5.595, 6.465, 18.968], [7.931, 0.785, 17.341], [4.617, 3.061, 13.915]]}, "run_times": ["melt and quench of 2 cells with the learned potential PET-MAD, 64 runs (164 atoms): 2,583 to 5,877 s each on 4 vCPUs (AMD EPYC, Intel Xeon).", "r²SCAN relaxation in VASP, 128 runs (164 atoms): 961 to 6,635 s each on 16 vCPUs (AMD EPYC, Intel Xeon).", "HSE06 single point in VASP, 4 runs (164 atoms): 1,147 to 1,885 s each on 16 vCPUs (AMD EPYC, Intel Xeon)."]}